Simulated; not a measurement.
{"formula": "MnPS", "space_group": "P2_1/c", "property": "altermagnetism and spin splitting", "method": {"name": "r²SCAN", "program": "dft", "known_error": "Its classing of a given order agreed with a second analysis for all 137 antiferromagnets in our tests, so it is as sure as the calculated order and structure."}, "notes": ["These values belong to the calculated collinear order, which may well not be the real one, and another order would have others.", "In the calculated order, spins are opposed in all of the Mn–Mn pairs at 3.32 Å and in none at 3.44 Å. The real crystal's pattern can be another.", "The remaining notes are on the crystal's structure and ground state.", "r²SCAN can give a metal moments that are too large, or that the real one lacks, and can choose the wrong order."], "caution": "Some of these results are doubtful; see the notes after them.", "structure": {"cell": {"a": 5.818, "b": 5.666, "c": 5.722, "beta": 108.22}, "sites": [["Mn", "4e", 0.248, -0.0045, 0.2432], ["P", "4e", 0.3573, 0.6211, 0.1624], ["S", "4e", 0.1515, 0.1227, 0.8259]], "relaxed_in": "r²SCAN", "starting_structure": "a calculated one from the Alexandria database"}, "values": {"is_altermagnet": false, "largest_spin_moment_within_a_sphere_μB": 2.15, "best_other_order_less_best_altermagnet_meV_per_magnetic_atom": null}, "ground_state": {"method": "r²SCAN", "program": "dft", "energy_above_hull_meV_per_atom": 248, "magnetic_order": "antiferromagnetic"}, "notes_on_the_results": {"notes": ["It isn't an altermagnet, since a translation takes one spin's atoms to the other's, which makes the two spins' bands the same at every k-point. Of the orders that were searched, the best altermagnet lies within 4 meV per Mn of it, which is too close to rank. That compares the best order of each sort on the structure and k-points of the search's rougher runs, and so leaves out what each gains by relaxing.", "The remaining notes are on the crystal's structure and ground state.", "Another structure of this formula, one built by analogy with a form of CoPS, in space group P2_13, lies 34 meV per atom below the crystal.", "The ground state's bands, in r²SCAN, touch or overlap only slightly, and that functional can close a real gap."]}}